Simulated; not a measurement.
{"formula": "Fe2GeS4", "space_group": "Pnma", "property": "refractive index and optical absorption", "method": {"name": "r²SCAN by independent particles, moved to HSE06's gap, without excitons, local fields, phonons or spin–orbit coupling", "program": "dft", "known_error": "We have no test on magnets, and in our tests on 54 other crystals with direct gaps over 1.2 eV, it missed the refractive index measured below the gap by 3% on average."}, "notes": ["HSE06 can open a false gap in a magnetic chalcogenide, pnictide or intermetallic compound of V, Cr, Fe, Co or Ni that is really a metal, or make a real gap far too wide: in one of our tests three times the measured one.", "The onsets share the error of HSE06's gap. In our tests on 44 magnetic insulators of 3d metals, HSE06 missed the measured gap, mostly an edge of absorption, by 0.7 eV on average, and was usually too wide.", "The remaining notes are on the crystal's structure and ground state.", "A real form can lie above another if it is made at high pressure or temperature. DFT can also misrank two forms, as r²SCAN puts rutile above anatase, and hcp Co above bcc.", "r²SCAN's large moments can open a gap in a chalcogenide or pnictide of Fe, Co or Ni that is really a metal, as FeSe is, though a real gap may also be over twice as wide.", "r²SCAN can choose the wrong magnetic order, or give one to a crystal that really has none."], "caution": "Some of these results are doubtful; see the notes after them.", "values": {"refractive_index_at_long_wavelengths": 2.72, "electronic_permittivity": 7.42, "refractive_index_at_589_nm": 3.07, "refractive_index_at_589_nm_by_polarisation": {"along a": 2.98, "along b": 3.03, "along c": 3.19}, "birefringence_at_long_wavelengths": 0.146, "birefringence_at_589_nm": 0.203, "abbe_number": null, "onset_of_direct_absorption_at_1_per_μm_eV": 2.22, "onset_above_band_gap_eV": 0.12, "onset_of_direct_absorption_at_10_per_μm_eV": 2.62, "direct_absorption_at_589_nm_per_μm": 0.1, "efficiency_of_an_ideal_solar_cell_0.5_μm_thick_by_direct_absorption_percent": 17.8}, "structure": {"cell": {"a": 12.36, "b": 7.164, "c": 5.915}, "sites": [["Fe", "4a", 0, 0, 0], ["Fe", "4c", 0.2274, 0.25, 0.4912], ["Ge", "4c", 0.4119, 0.25, 0.9199], ["S", "4c", 0.0756, 0.25, 0.7444], ["S", "4c", 0.4072, 0.25, 0.2948], ["S", "8d", 0.1664, 0.5061, 0.2498]], "relaxed_in": "r²SCAN", "starting_structure": "a measured one from the Crystallography Open Database"}, "ground_state": {"method": "r²SCAN", "program": "dft", "energy_above_hull_meV_per_atom": 42, "magnetic_order": "antiferromagnetic"}, "notes_on_the_results": {"notes": ["Every transition is moved up by 1.68 eV, which makes the least direct gap 2.09 eV, as in HSE06. That is also its band gap.", "The transition across r²SCAN's least direct gap, at Γ, is forbidden or nearly so: its Kane energy 2|p|²/m is under 0.01 eV. The first transition at that point whose mean Kane energy is 1 eV or more lies 2.58 eV higher.", "Some polarisation reaches 1 per μm at 2.19 eV, and at 2.29 eV all of them do, a spread of 0.10 eV. By axis, it is first reached at 2.23 eV along a, 2.29 eV along b and 2.19 eV along c.", "Up to 9 eV, the mean ε₂, smoothed, has peaks of 4.0 at 2.8 eV, 7.1 at 3.6 eV and 7.7 at 6.7 eV.", "Light of 589 nm lies above the direct gap, so the index there is the real part of a complex one, which we haven't tested and which can change fast with the wavelength. The mean index rises by 0.3659 from 656 to 486 nm, for an Abbe number of 5.7, which doesn't count, since the crystal absorbs at or near those wavelengths.", "Sunlight (AM1.5G) offers 12.6 mA/cm² above the band gap of 2.09 eV, of which a film 500 nm thick on a mirror, with no reflection at its front, absorbs 10.8. With only the radiative loss of a perfect absorber with that gap, a film's efficiency would be 17.8%. That is as uncertain as the absorption near the edge.", "The shift exceeds the gap that it corrects, so the strength of the absorption near the edge is uncertain. Where that absorption is strong, the index is uncertain too, even at long wavelengths. In a magnet one shift for all transitions is crude, and those within an ion's own shell, which colour many such crystals, are missing.", "The remaining notes are on the crystal's structure and ground state.", "The crystal lies 42 meV per atom above another structure of this formula, one from our own calculations in space group P-42m."]}, "run_times": {"this_property": ["HSE06 single point with band energies (28 atoms, 18 k-points, bands at 9 k-points, spin-polarised): 3.3 min on 16 vCPUs (AMD EPYC).", "r²SCAN single point with independent-particle optics, 2 runs (28 atoms, 80 k-points, spin-polarised): 4.0 min (1 k-point for the optics, 74 empty bands) and 41 min (143 empty bands) on 16 vCPUs (AMD EPYC).", "Together these used 13 vCPU-hours."]}}